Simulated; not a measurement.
{"series": "A free film of rutile (P4₂/mnm) GeO2 with (101) faces, at its crystal's own lattice, bare", "what_changes": "the thickness", "about": "These values are gathered from the members' own records, and the series may have further members that aren't given here. A pair of members is compared in the methods that have both. The methods disagree on it if two put it in opposite orders, each by more than any stated margin, and it's otherwise too close to tell if one is within that margin. Signs are counted likewise. A percentage is null where the mean size is within the margin. Agreement between methods doesn't show that they're right.", "quantities": [{"quantity": "the mean surface energy of its two faces, in J/m²", "methods_and_checks": ["Single points, in VASP unless another code is named, on r²SCAN+rVV10 structures that the learned potential PET-MAD searched, at 0 K with static nuclei. One-shot HSE06 is HSE06's energy and levels on r²SCAN+rVV10's orbitals, without self-consistency. r²SCAN+rVV10's bare surface energies, as means over Wulff shapes, against 17 measured on oxides, nearly all by calorimetry on powders: 28% off on average (our mark is 25%), and 7 are too large in size; the changes between them are 79% off (mark 50%), and 37 of 49 go the right way. This missed our marks. The measurements disagree too: monoclinic ZrO2 has 3.45 J/m² by its heat of solution (Radha et al., 2009), and 1.93 by that of adsorbing water (Drazin and Castro, 2015). r²SCAN+rVV10's shifts of the outer atoms, against 18 from diffraction on TiO2, Al2O3, MgO and ZnO: 64% off on average (our mark is 40%), and 12 are too large in size; 16 of 18 have the right sign. This missed our marks. A search with twice the effort, from another seed, found a lower form, by over 0.02 J/m², in 0 of 40 bare films that keep their phase. The largest gain was 0.00 J/m², or 0% of their mean surface energy. The records give the forms so found, but a film with no such start may have missed as much."], "members": [{"member": "2 layers", "note": "It has left its phase, as it was cut."}, {"member": "3 layers", "note": "A film that we count as having left this phase is 0.21 J/m² lower in r²SCAN+rVV10. Any faces with which it leaves its phase are passed over, so its faces needn't be those that it has at other thicknesses.", "r²SCAN+rVV10": 2.074, "r²SCAN": 1.805, "PBEsol": 1.625, "LDA": 1.959, "one-shot HSE06": 1.592, "HSE06": 1.583}, {"member": "4 layers", "r²SCAN+rVV10": 2.055, "r²SCAN": 1.787, "PBEsol": 1.602, "LDA": 1.936, "one-shot HSE06": 1.603}, {"member": "5 layers", "r²SCAN+rVV10": 2.065, "r²SCAN": 1.795, "PBEsol": 1.613, "LDA": 1.945, "one-shot HSE06": 1.615}, {"member": "6 layers", "r²SCAN+rVV10": 2.064, "r²SCAN": 1.791, "PBEsol": 1.607, "LDA": 1.944, "one-shot HSE06": 1.602}, {"member": "7 layers", "r²SCAN+rVV10": 2.065, "r²SCAN": 1.792, "PBEsol": 1.608, "LDA": 1.943, "one-shot HSE06": 1.601}, {"member": "10 layers", "r²SCAN+rVV10": 2.064, "r²SCAN": 1.792, "PBEsol": 1.61, "LDA": 1.942, "one-shot HSE06": 1.612}], "agreement": {"margin": 0.02, "all methods": {"on_each_member's_sign": {"agree": 6, "disagree": 0}, "on_each_pair's_order": {"agree": 0, "disagree": 0, "too_close_to_tell": 15}}, "r²SCAN against r²SCAN+rVV10": {"on_each_member's_sign": {"agree": 6, "disagree": 0}, "on_each_pair's_order": {"agree": 0, "disagree": 0, "too_close_to_tell": 15}, "mean_difference": -0.271, "mean_absolute_difference_as_percent_of_the_mean_size": 13.1, "mean_absolute_difference_in_changes_between_members_as_percent_of_their_mean_size": null}, "PBEsol against r²SCAN+rVV10": {"on_each_member's_sign": {"agree": 6, "disagree": 0}, "on_each_pair's_order": {"agree": 0, "disagree": 0, "too_close_to_tell": 15}, "mean_difference": -0.454, "mean_absolute_difference_as_percent_of_the_mean_size": 22.0, "mean_absolute_difference_in_changes_between_members_as_percent_of_their_mean_size": null}, "LDA against r²SCAN+rVV10": {"on_each_member's_sign": {"agree": 6, "disagree": 0}, "on_each_pair's_order": {"agree": 0, "disagree": 0, "too_close_to_tell": 15}, "mean_difference": -0.12, "mean_absolute_difference_as_percent_of_the_mean_size": 5.8, "mean_absolute_difference_in_changes_between_members_as_percent_of_their_mean_size": null}, "one-shot HSE06 against r²SCAN+rVV10": {"on_each_member's_sign": {"agree": 6, "disagree": 0}, "on_each_pair's_order": {"agree": 0, "disagree": 0, "too_close_to_tell": 15}, "mean_difference": -0.46, "mean_absolute_difference_as_percent_of_the_mean_size": 22.3, "mean_absolute_difference_in_changes_between_members_as_percent_of_their_mean_size": null}}}, {"quantity": "the film's energy over the compound's usual crystal, in meV per cation", "methods_and_checks": ["Single points, in VASP unless another code is named, on r²SCAN+rVV10 structures that the learned potential PET-MAD searched, at 0 K with static nuclei. One-shot HSE06 is HSE06's energy and levels on r²SCAN+rVV10's orbitals, without self-consistency. r²SCAN+rVV10's bare surface energies, as means over Wulff shapes, against 17 measured on oxides, nearly all by calorimetry on powders: 28% off on average (our mark is 25%), and 7 are too large in size; the changes between them are 79% off (mark 50%), and 37 of 49 go the right way. This missed our marks. The measurements disagree too: monoclinic ZrO2 has 3.45 J/m² by its heat of solution (Radha et al., 2009), and 1.93 by that of adsorbing water (Drazin and Castro, 2015). r²SCAN+rVV10's shifts of the outer atoms, against 18 from diffraction on TiO2, Al2O3, MgO and ZnO: 64% off on average (our mark is 40%), and 12 are too large in size; 16 of 18 have the right sign. This missed our marks. A search with twice the effort, from another seed, found a lower form, by over 0.02 J/m², in 0 of 40 bare films that keep their phase. The largest gain was 0.00 J/m², or 0% of their mean surface energy. The records give the forms so found, but a film with no such start may have missed as much."], "members": [{"member": "2 layers", "note": "It has left its phase, as it was cut.", "r²SCAN+rVV10": 1045.7, "r²SCAN": 865.4, "PBEsol": 756.4, "LDA": 972.7, "one-shot HSE06": 667.1, "HSE06": 664.4}, {"member": "3 layers", "note": "A film that we count as having left this phase is 0.21 J/m² lower in r²SCAN+rVV10. Any faces with which it leaves its phase are passed over, so its faces needn't be those that it has at other thicknesses.", "r²SCAN+rVV10": 999.2, "r²SCAN": 870.1, "PBEsol": 783.0, "LDA": 944.0, "one-shot HSE06": 767.2, "HSE06": 762.9}, {"member": "4 layers", "r²SCAN+rVV10": 742.7, "r²SCAN": 645.8, "PBEsol": 579.2, "LDA": 699.9, "one-shot HSE06": 579.3}, {"member": "5 layers", "r²SCAN+rVV10": 597.2, "r²SCAN": 519.1, "PBEsol": 466.3, "LDA": 562.5, "one-shot HSE06": 467.0}, {"member": "6 layers", "r²SCAN+rVV10": 497.4, "r²SCAN": 431.6, "PBEsol": 387.3, "LDA": 468.4, "one-shot HSE06": 386.0}, {"member": "7 layers", "r²SCAN+rVV10": 426.6, "r²SCAN": 370.1, "PBEsol": 332.1, "LDA": 401.4, "one-shot HSE06": 330.7}, {"member": "10 layers", "r²SCAN+rVV10": 298.4, "r²SCAN": 259.0, "PBEsol": 232.8, "LDA": 280.7, "one-shot HSE06": 233.1}], "agreement": {"margin": 3.0, "all methods": {"on_each_member's_sign": {"agree": 7, "disagree": 0}, "on_each_pair's_order": {"agree": 20, "disagree": 1}}, "r²SCAN against r²SCAN+rVV10": {"on_each_member's_sign": {"agree": 7, "disagree": 0}, "on_each_pair's_order": {"agree": 20, "disagree": 1}, "mean_difference": -92.3, "mean_absolute_difference_as_percent_of_the_mean_size": 14.0, "mean_absolute_difference_in_changes_between_members_as_percent_of_their_mean_size": 16.5}, "PBEsol against r²SCAN+rVV10": {"on_each_member's_sign": {"agree": 7, "disagree": 0}, "on_each_pair's_order": {"agree": 20, "disagree": 1}, "mean_difference": -153.0, "mean_absolute_difference_as_percent_of_the_mean_size": 23.2, "mean_absolute_difference_in_changes_between_members_as_percent_of_their_mean_size": 26.6}, "LDA against r²SCAN+rVV10": {"on_each_member's_sign": {"agree": 7, "disagree": 0}, "on_each_pair's_order": {"agree": 21, "disagree": 0}, "mean_difference": -39.7, "mean_absolute_difference_as_percent_of_the_mean_size": 6.0, "mean_absolute_difference_in_changes_between_members_as_percent_of_their_mean_size": 6.6}, "one-shot HSE06 against r²SCAN+rVV10": {"on_each_member's_sign": {"agree": 7, "disagree": 0}, "on_each_pair's_order": {"agree": 20, "disagree": 1}, "mean_difference": -168.0, "mean_absolute_difference_as_percent_of_the_mean_size": 25.5, "mean_absolute_difference_in_changes_between_members_as_percent_of_their_mean_size": 34.8}, "HSE06 against r²SCAN+rVV10": {"on_each_member's_sign": {"agree": 2, "disagree": 0}, "on_each_pair's_order": {"agree": 0, "disagree": 1}, "mean_difference": -309.0, "mean_absolute_difference_as_percent_of_the_mean_size": 30.2, "mean_absolute_difference_in_changes_between_members_as_percent_of_their_mean_size": 311.8}}}, {"quantity": "the film's gap, in eV", "methods_and_checks": ["Single points, in VASP unless another code is named, on r²SCAN+rVV10 structures that the learned potential PET-MAD searched, at 0 K with static nuclei. One-shot HSE06 is HSE06's energy and levels on r²SCAN+rVV10's orbitals, without self-consistency. The crystals' ionisation energies in HSE06, one-shot or self-consistent, against 9 from photoemission on oxides and GaN: 7% off on average (our mark is 10%), and 3 are too large in size; the changes between them are 71% off (mark 50%), and 24 of 27 go the right way. This missed our marks. A search with twice the effort, from another seed, found a lower form, by over 0.02 J/m², in 0 of 40 bare films that keep their phase. The largest gain was 0.00 J/m², or 0% of their mean surface energy. The records give the forms so found, but a film with no such start may have missed as much. One-shot gaps are wider than self-consistent ones by 10% in TiO2, 32% in CeO2, and within 5% of them in our other compounds that had both."], "members": [{"member": "2 layers", "note": "It has left its phase, as it was cut.", "r²SCAN+rVV10": 4.02, "one-shot HSE06": 5.23, "HSE06": 5.26}, {"member": "3 layers", "note": "A film that we count as having left this phase is 0.21 J/m² lower in r²SCAN+rVV10. Any faces with which it leaves its phase are passed over, so its faces needn't be those that it has at other thicknesses.", "r²SCAN+rVV10": 2.38, "one-shot HSE06": 3.61, "HSE06": 3.63}, {"member": "4 layers", "r²SCAN+rVV10": 2.17, "one-shot HSE06": 3.38}, {"member": "5 layers", "r²SCAN+rVV10": 2.16, "one-shot HSE06": 3.38}, {"member": "6 layers", "r²SCAN+rVV10": 2.23, "one-shot HSE06": 3.45}, {"member": "7 layers", "r²SCAN+rVV10": 2.25, "one-shot HSE06": 3.48}, {"member": "10 layers", "r²SCAN+rVV10": 2.22, "one-shot HSE06": 3.45}], "agreement": {"margin": 0.05, "all methods": {"on_each_member's_sign": {"agree": 7, "disagree": 0}, "on_each_pair's_order": {"agree": 16, "disagree": 0, "too_close_to_tell": 5}}, "one-shot HSE06 against r²SCAN+rVV10": {"on_each_member's_sign": {"agree": 7, "disagree": 0}, "on_each_pair's_order": {"agree": 16, "disagree": 0, "too_close_to_tell": 5}, "mean_difference": 1.22, "mean_absolute_difference_as_percent_of_the_mean_size": 49.1, "mean_absolute_difference_in_changes_between_members_as_percent_of_their_mean_size": 1.8}, "HSE06 against r²SCAN+rVV10": {"on_each_member's_sign": {"agree": 2, "disagree": 0}, "on_each_pair's_order": {"agree": 1, "disagree": 0}, "mean_difference": 1.25, "mean_absolute_difference_as_percent_of_the_mean_size": 38.9, "mean_absolute_difference_in_changes_between_members_as_percent_of_their_mean_size": 0.6}}}, {"quantity": "the crystal's ionisation energy through the film's faces, as their mean, in eV", "methods_and_checks": ["Single points, in VASP unless another code is named, on r²SCAN+rVV10 structures that the learned potential PET-MAD searched, at 0 K with static nuclei. One-shot HSE06 is HSE06's energy and levels on r²SCAN+rVV10's orbitals, without self-consistency. The crystals' ionisation energies in HSE06, one-shot or self-consistent, against 9 from photoemission on oxides and GaN: 7% off on average (our mark is 10%), and 3 are too large in size; the changes between them are 71% off (mark 50%), and 24 of 27 go the right way. This missed our marks. A search with twice the effort, from another seed, found a lower form, by over 0.02 J/m², in 0 of 40 bare films that keep their phase. The largest gain was 0.00 J/m², or 0% of their mean surface energy. The records give the forms so found, but a film with no such start may have missed as much. One-shot gaps are wider than self-consistent ones by 10% in TiO2, 32% in CeO2, and within 5% of them in our other compounds that had both."], "members": [{"member": "2 layers", "note": "It has left its phase, as it was cut."}, {"member": "3 layers", "note": "A film that we count as having left this phase is 0.21 J/m² lower in r²SCAN+rVV10. Any faces with which it leaves its phase are passed over, so its faces needn't be those that it has at other thicknesses.", "r²SCAN+rVV10": 7.54, "one-shot HSE06": 8.44, "HSE06": 8.4}, {"member": "4 layers", "r²SCAN+rVV10": 7.76, "one-shot HSE06": 8.65}, {"member": "5 layers", "r²SCAN+rVV10": 7.79, "one-shot HSE06": 8.69}, {"member": "6 layers", "r²SCAN+rVV10": 7.75, "one-shot HSE06": 8.65}, {"member": "7 layers", "r²SCAN+rVV10": 7.75, "one-shot HSE06": 8.63}, {"member": "10 layers", "r²SCAN+rVV10": 7.76, "one-shot HSE06": 8.65}], "agreement": {"margin": 0.05, "all methods": {"on_each_member's_sign": {"agree": 6, "disagree": 0}, "on_each_pair's_order": {"agree": 5, "disagree": 0, "too_close_to_tell": 10}}, "one-shot HSE06 against r²SCAN+rVV10": {"on_each_member's_sign": {"agree": 6, "disagree": 0}, "on_each_pair's_order": {"agree": 5, "disagree": 0, "too_close_to_tell": 10}, "mean_difference": 0.893, "mean_absolute_difference_as_percent_of_the_mean_size": 11.6, "mean_absolute_difference_in_changes_between_members_as_percent_of_their_mean_size": 10.9}}}, {"quantity": "the mean surface stress, in N/m", "methods_and_checks": ["Single points, in VASP unless another code is named, on r²SCAN+rVV10 structures that the learned potential PET-MAD searched, at 0 K with static nuclei. One-shot HSE06 is HSE06's energy and levels on r²SCAN+rVV10's orbitals, without self-consistency. It hasn't been checked against measurements. A search with twice the effort, from another seed, found a lower form, by over 0.02 J/m², in 0 of 40 bare films that keep their phase. The largest gain was 0.00 J/m², or 0% of their mean surface energy. The records give the forms so found, but a film with no such start may have missed as much."], "members": [{"member": "2 layers", "note": "It has left its phase, as it was cut."}, {"member": "3 layers", "note": "A film that we count as having left this phase is 0.21 J/m² lower in r²SCAN+rVV10. Any faces with which it leaves its phase are passed over, so its faces needn't be those that it has at other thicknesses.", "r²SCAN+rVV10": -0.68}, {"member": "4 layers", "r²SCAN+rVV10": 1.01}, {"member": "5 layers", "r²SCAN+rVV10": 0.93}, {"member": "6 layers", "r²SCAN+rVV10": 0.59}, {"member": "7 layers", "r²SCAN+rVV10": 0.79}, {"member": "10 layers", "r²SCAN+rVV10": 1.15}]}]}